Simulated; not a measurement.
{"formula": "Sr3CdRhO6", "space_group": "R-3c", "property": "band gap", "method": {"name": "HSE06, without phonons or spin–orbit coupling", "program": "dft", "known_error": "In our one test on a magnet of a 4d or 5d metal HSE06's gap was about 2 eV wider than the measured one, and in 44 magnetic insulators of 3d metals it missed by 0.7 eV on average."}, "notes": ["The least direct gap is taken within one spin.", "HSE06's band edges were sought on its k-mesh, at points where the ground state's bands lie at or near their edges, and where its own levels pointed to a narrower gap. So a place that symmetry doesn't fix is usually taken from those bands, and is only rough.", "An atomic sphere holds only a third to three quarters of a 4d or 5d ion's spin.", "Coordinates of k are in the reciprocal axes of the conventional cell.", "The remaining notes are on the crystal's structure and ground state.", "r²SCAN can choose the wrong magnetic order, or give one to a crystal that really has none."], "caution": "Some of these results are doubtful; see the notes after them.", "structure": {"cell": {"a": 9.629, "c": 11.569}, "sites": [["Sr", "18e", 0.3639, 0, 0.25], ["Cd", "6a", 0, 0, 0.25], ["Rh", "6b", 0, 0, 0], ["O", "36f", 0.0221, 0.178, 0.3953]], "relaxed_in": "r²SCAN", "starting_structure": "a guess, made by putting other elements into another crystal's structure, and relaxing or resizing it with learned potentials"}, "values": {"band_gap_eV": 1.4, "gap_type": "indirect", "valence_top_at": "zone-boundary point k = (0.5, 0.5, 0)", "conduction_bottom_at": "near k = (0.21, 0, 0.6)", "least_direct_gap_eV": 1.58, "least_direct_gap_at": "zone-boundary point k = (0.5, 0.5, 0)", "sizes_of_the_largest_moments_within_atomic_spheres_μB": {"Rh": 0.58}}, "ground_state": {"method": "r²SCAN", "program": "dft", "energy_above_hull_meV_per_atom": 0, "band_gap_eV": 0.06, "magnetic_order": "ferromagnetic"}, "notes_on_the_results": {"notes": ["Both edges belong to the minority spin.", "HSE06 can hold up moments and open a false gap in a compound of a 4d or 5d metal that is really a metal, as many ruthenates and molybdates are.", "The remaining notes are on the crystal's structure and ground state.", "A distortion to a lower symmetry strains the crystal by up to 0.7% and shifts atoms by up to 0.04 Å, which is averaged out in the structure that is given.", "The ground state leaves out spin–orbit coupling, which is strong on Rh, and can change or remove the moments, and with them the order and any gap."]}, "run_times": {"this_property": ["HSE06 single point with band energies, 2 runs (22 atoms, 3×3×3 k-mesh, spin-polarised): 2.0 min (bands at 6 k-points) and 2.6 min (bands at 11 k-points) on 16 vCPUs (Intel Xeon)."]}}